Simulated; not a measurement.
{"formula": "Ba2MnSe3", "space_group": "Pnma", "property": "Bader charges", "method": {"name": "r²SCAN+rVV10, with Bader's analysis of the density", "program": "our DFT code", "known_error": "In our tests on over 100 crystals, our DFT code's and VASP's mean charges of an element differed by 0.01 e in the median, and by about 0.3 e at most, in perchlorates, where our DFT code's match a calculation with all the electrons."}, "notes": ["A Bader charge is not an oxidation state: in a salt it's usually smaller, and in an alloy it also counts how the atoms share the space.", "Our own script averages the atoms' charges, and gives any maximum of the density on a bond between two like atoms of a non-metal or metalloid to those atoms.", "The remaining notes are on the crystal's structure and ground state.", "Without a U, the gap in r²SCAN+rVV10 of a compound with moments on an open d shell can be several times too narrow.", "r²SCAN+rVV10 can choose the wrong magnetic order, or give one to a crystal that really has none."], "structure": {"cell": {"a": 9.117, "b": 4.46, "c": 17.721}, "sites": [["Ba", "4c", 0.0813, 0.25, 0.2129], ["Ba", "4c", 0.2436, 0.25, 0.9568], ["Mn", "4c", 0.1278, 0.25, 0.6336], ["Se", "4c", -0.0016, 0.25, 0.3996], ["Se", "4c", 0.1827, 0.25, 0.7731], ["Se", "4c", 0.3757, 0.25, 0.572]], "relaxed_in": "r²SCAN+rVV10", "starting_structure": "a measured one from the Crystallography Open Database"}, "values": {"mean_charges_e": {"Ba": 1.44, "Mn": 1.04, "Se": -1.31}, "mean_basin_volumes_Å3": {"Ba": 27.5, "Mn": 14.8, "Se": 36.8}}, "ground_state": {"method": "r²SCAN+rVV10", "program": "our DFT code", "energy_above_hull_meV_per_atom": 0, "magnetic_order": "antiferromagnetic"}, "run_times": {"this_property": ["Our DFT code, r²SCAN+rVV10 single point with Bader charges (48 atoms, 36 k-points, spin-polarised): 4.3 min on 16 vCPUs (AMD EPYC)."]}}